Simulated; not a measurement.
{"material": "amorphous Ge₅₀S₅₀", "family": "selector and phase-change alloys", "design": {"base": "Ge", "second": "S", "second_percent": 50, "third": null, "third_percent": 0, "fourth": null, "fourth_percent": 0}, "nominal_atomic_percent": {"Ge": 50.0, "S": 50.0}, "method": "One cell of this glass, which learned potentials quenched from the melt and DFT then relaxed. One cell's values scatter about the glass's. The melts were cooled under a load, which was chosen to bring six trial glasses near their measured densities. So fast a quench leaves more disorder than a real glass has, and the composition may really crystallise or unmix. VASP then calculated the cells in r²SCAN+rVV10 at one k-point, without spin. A learned potential proposes how the ions follow a strain or a field, and directions in which it slides are pinned. That can leave one cell's modulus a fifth too high. The moduli are Voigt's averages, an upper bound. Neighbours are counted within 0.4 Å of the sum of their covalent radii but not across four-membered rings, and their means are over the atoms. The mean bond length averages each kind of bond's median. The formation energy is from the elements' crystals and molecules, with no correction. The electrons' responses are plain r²SCAN's. The spectrum is of independent electrons on a finer mesh, with the empty bands raised by HSE06's shift. Tauc's line is fitted where α is 100,000 to 400,000 per cm. The index is at 1550 nm, from that spectrum alone. The index leaves out the defects' absorption, below the Tauc gap or under 0.25 eV in r²SCAN. A nearly gapless cell's index can be a fifth from the others'.", "check_against_measurements": {"summary": "Against measurements on chalcogenide films and glasses, this method's mean error, and its root-mean-square error in a change, were: density 3% low and 4% (32 cases, and 1 with no value); Young's modulus 14% low and 20% (32 cases); index 7% high and 11% (18 cases); dielectric constant κ 4% high and 24% (8 cases, and 2 with no value); Tauc gap 22% low and 29% (27 cases). Over amorphous materials of all sorts, they were 1% high and 2% for 50 bond lengths, and 1% high and 13% for 53 coordination numbers. Between like materials the Tauc gap did no better than predicting no change. There were too few cases to judge dielectric constant κ. No formation energy or thermal conductivity was compared.", "properties": {"density": {"bar": "met", "least_change_taken_as_resolved": "10%"}, "Young's modulus": {"bar": "missed, with an error in a change of 20%, against a bar of 13% and 44% for predicting no change", "least_change_taken_as_resolved": "22%"}, "refractive index": {"bar": "missed, with an error in a change of 11%, against a bar of 3.5% and 22% for predicting no change", "least_change_taken_as_resolved": "13%"}, "mean bond length": {"bar": "missed, with an error in a change of 2.7% among films, against a bar of 2% and 22% for predicting no change", "least_change_taken_as_resolved": "4%"}, "mean coordination number": {"bar": "missed, with an error in a change of 13% (15% among films), against a bar of 10% and 69% for predicting no change", "least_change_taken_as_resolved": "17%"}}, "failed": {"Tauc gap, between like materials": "an error in a change of 29%, against a bar of 9% and 24% for predicting no change"}}, "atoms_in_the_cell": {"Ge": 50, "S": 50}, "density_g_per_cm3": 3.672, "youngs_modulus_gpa": 31.129, "mean_coordination": 2.98, "mean_bond_length_angstrom": 2.384, "formation_energy_ev_per_atom": -0.161, "static_dielectric_constant": 20.408, "refractive_index": 3.228, "tauc_gap_ev": 0.933, "bulk_modulus_gpa": 24.021, "shear_modulus_gpa": 12.122, "electronic_dielectric_constant": 9.718, "hse06_gap_between_levels_at_gamma_ev": 1.069, "failures": [], "structure_from_the_learned_potential": {"cubic_cell_side_angstrom": 13.273, "positions_angstrom": {"Ge": [[6.914, 2.721, 1.722], [2.061, 12.138, 8.334], [6.556, 7.732, 4.022], [7.766, 9.869, 6.025], [10.823, 10.074, 7.639], [0.08, 6.384, 11.521], [2.601, 4.824, 7.818], [12.533, 12.804, 9.056], [9.835, 2.51, 6.099], [9.359, 2.806, 11.53], [5.301, 5.206, 13.145], [1.958, 0.371, 4.109], [11.399, 12.911, 0.255], [0.709, 2.081, 11.313], [5.215, 5.212, 2.717], [6.852, 4.569, 9.834], [12.702, 8.557, 8.305], [1.762, 9.336, 9.02], [1.612, 11.31, 11.878], [1.539, 10.152, 3.944], [13.201, 4.221, 6.312], [5.75, 6.774, 9.627], [6.243, 6.956, 7.25], [8.589, 10.787, 11.124], [6.575, 11.194, 9.306], [1.114, 1.713, 1.219], [10.845, 2.047, 0.15], [6.121, 4.619, 4.947], [10.559, 8.219, 5.028], [5.626, 2.397, 9.028], [0.688, 4.805, 3.481], [3.421, 6.122, 9.794], [2.114, 1.242, 7.391], [3.374, 3.042, 0.696], [13.235, 10.001, 1.859], [5.427, 11.184, 0.045], [3.077, 7.115, 2.101], [6.204, 0.257, 10.357], [6.414, 8.261, 11.392], [10.228, 3.639, 9.336], [12.317, 4.819, 8.655], [7.708, 0.281, 0.114], [1.468, 8.225, 5.542], [10.942, 11.014, 11.975], [7.453, 2.598, 5.426], [9.759, 0.839, 3.238], [5.3, 12.562, 5.901], [4.944, 11.655, 3.176], [12.614, 6.58, 2.09], [9.848, 8.098, 0.825]], "S": [[3.738, 9.722, 3.565], [3.861, 4.657, 11.447], [7.792, 11.155, 0.107], [0.218, 1.516, 3.283], [1.259, 11.921, 5.338], [7.517, 4.158, 11.988], [6.301, 1.423, 7.008], [2.502, 12.901, 10.512], [5.682, 8.859, 6.087], [2.815, 8.13, 7.33], [11.576, 9.08, 12.868], [2.044, 7.636, 10.785], [7.578, 12.005, 6.326], [8.623, 8.476, 11.4], [12.793, 10.99, 10.635], [10.997, 6.015, 0.659], [11.092, 10.433, 5.472], [7.531, 4.798, 2.554], [11.967, 1.176, 10.646], [12.779, 7.391, 6.319], [5.431, 0.25, 12.585], [2.061, 4.921, 1.391], [5.224, 10.211, 11.093], [8.889, 8.82, 7.651], [10.689, 0.654, 5.205], [0.416, 12.939, 0.322], [10.895, 4.351, 5.603], [8.674, 5.126, 8.674], [10.417, 12.25, 2.214], [10.351, 11.989, 8.62], [11.765, 6.934, 9.637], [0.637, 4.37, 10.215], [4.664, 2.88, 2.682], [2.275, 6.437, 4.32], [11.611, 8.512, 2.907], [8.278, 9.306, 3.911], [12.84, 3.11, 0.08], [3.31, 2.698, 8.844], [10.15, 2.747, 2.166], [9.79, 1.799, 8.188], [8.483, 0.682, 11.09], [7.431, 1.137, 3.62], [4.909, 5.096, 6.958], [0.016, 2.069, 7.254], [0.974, 7.957, 1.109], [5.609, 7.512, 0.043], [3.202, 12.977, 2.401], [3.159, 1.71, 5.434], [7.701, 6.208, 5.625], [4.436, 11.804, 7.85]]}}, "structure_relaxed_by_dft": {"cubic_cell_side_angstrom": 13.328, "positions_angstrom": {"Ge": [[7.066, 2.754, 1.606], [2.238, 12.185, 8.276], [6.639, 7.565, 3.955], [7.837, 9.728, 5.946], [10.797, 10.013, 7.739], [0.227, 6.257, 11.716], [2.576, 4.815, 8.049], [12.564, 12.811, 9.047], [9.786, 2.443, 6.177], [9.426, 2.945, 11.655], [5.58, 5.596, 13.211], [1.875, 0.386, 4.202], [11.489, 13.009, 0.261], [0.708, 1.871, 11.459], [5.078, 5.181, 2.473], [6.983, 4.633, 10.088], [12.69, 8.54, 8.531], [1.689, 9.354, 9.235], [1.751, 11.045, 11.542], [1.189, 10.222, 4.198], [13.277, 4.168, 6.411], [5.849, 6.797, 9.623], [6.017, 6.859, 7.181], [8.62, 11.02, 11.167], [6.649, 11.651, 9.215], [0.988, 1.654, 1.371], [10.886, 2.083, 0.178], [6.108, 4.467, 4.76], [10.628, 8.045, 5.116], [5.889, 2.602, 8.801], [0.896, 4.869, 3.367], [3.524, 6.131, 9.953], [2.25, 1.316, 7.439], [3.087, 2.965, 0.503], [13.119, 10.122, 1.934], [5.344, 11.307, 13.193], [3.194, 7.763, 2.325], [6.222, 0.572, 10.383], [6.467, 8.513, 11.182], [10.293, 3.661, 9.419], [12.466, 4.776, 8.823], [7.702, 0.292, 0.143], [1.412, 8.269, 5.761], [10.974, 11.116, 12.084], [7.394, 2.412, 5.392], [9.793, 0.789, 3.25], [5.431, 12.395, 5.745], [4.841, 11.615, 3.168], [12.838, 6.629, 2.068], [9.955, 8.059, 0.921]], "S": [[3.434, 9.762, 3.748], [4.088, 4.749, 11.7], [7.692, 11.219, 0.147], [0.03, 1.377, 3.396], [1.25, 12.054, 5.565], [7.955, 4.601, 12.263], [6.064, 1.143, 6.71], [2.536, 12.905, 10.505], [5.723, 8.828, 5.941], [2.845, 8.326, 7.527], [11.633, 9.198, 13.046], [2.14, 7.638, 10.955], [7.69, 11.884, 6.008], [8.678, 8.691, 11.254], [12.76, 11.007, 10.67], [11.178, 6.04, 0.671], [11.197, 10.285, 5.567], [7.525, 4.797, 2.676], [11.995, 1.119, 10.668], [12.888, 7.279, 6.59], [5.418, 0.353, 12.614], [2.155, 4.986, 1.328], [5.31, 10.479, 10.847], [8.861, 8.769, 7.687], [10.619, 0.557, 5.271], [0.431, 13.002, 0.297], [10.93, 4.249, 5.704], [8.778, 5.191, 8.798], [10.443, 12.283, 2.187], [10.329, 11.968, 8.643], [11.908, 6.879, 9.926], [0.705, 4.256, 10.411], [4.7, 2.839, 2.317], [2.283, 6.66, 4.315], [11.643, 8.446, 2.95], [8.447, 9.071, 3.885], [12.9, 3.089, 0.132], [3.457, 2.722, 8.899], [10.224, 2.738, 2.238], [9.759, 1.782, 8.29], [8.461, 0.839, 11.204], [7.46, 1.082, 3.484], [4.506, 5.301, 6.643], [0.11, 2.059, 7.467], [1.082, 8.234, 1.185], [5.689, 7.895, 13.195], [3.114, 13.011, 2.495], [3.032, 1.889, 5.373], [7.598, 6.083, 5.677], [4.564, 11.619, 7.752]]}}, "run_times": ["melt and quench on a learned NEP in LAMMPS, and an anneal on PET-MAD-S 1.6, 6 runs (100 atoms): 1,408 to 1,662 s each on 4 vCPUs (AMD EPYC).", "r²SCAN+rVV10 relaxation in VASP, 6 runs (100 atoms): 354 to 883 s each on 16 vCPUs (AMD EPYC, Intel Xeon).", "r²SCAN response to a field in VASP, 3 runs (100 atoms): 868 to 2,452 s each on 16 vCPUs (AMD EPYC, Intel Xeon).", "r²SCAN+rVV10 force constants in VASP, 3 runs (100 atoms): 383 to 588 s each on 16 vCPUs (AMD EPYC, Intel Xeon).", "r²SCAN+rVV10 elastic constants in VASP, 6 runs (100 atoms): 597 to 1,212 s each on 16 vCPUs (AMD EPYC, Intel Xeon).", "HSE06 levels in VASP, 4 runs (100 atoms): 102 to 167 s each on 16 vCPUs (AMD EPYC, Intel Xeon).", "r²SCAN optical spectrum in VASP, 4 runs (100 atoms): 361 to 754 s each on 16 vCPUs (AMD EPYC, Intel Xeon).", "r²SCAN response to a field in VASP, with no result: 4,516 s on 16 vCPUs (Intel Xeon)."]}